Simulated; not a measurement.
{"step": "CH3O* → CH3* + O*", "face": "NbSi₂(10-12)", "about": "Part of a network of reactions for the thermal atomic layer deposition of NbSi2 on itself. The slab was cut from the crystal at rev-vdW-DF2's lattice (a = 4.810, c = 6.607 Å), and is 7.6 Å thick, with its lowest 52% of atoms held and Si outermost. In rev-vdW-DF2 it had the lowest surface energy, by only 1 to 3%, of 24 endings of 6 low-index faces that aren't polar, each in its smallest cell, at chemical potentials midway between those of the film's equilibria with its two neighbouring solids. In rev-vdW-DF2's tests of this slab with Cl, CO and an adatom, a finer k-mesh than the energies' moved an energy of adsorption by up to 0.006 eV (0.5%), a wider cell (where the site was the same) by 0.01 eV (1.0%), and more held layers by 0.03 eV (2.5%), where the percentages are of those energies' mean size.", "method": "Plane-wave PAW DFT in our DFT code. rev-vdW-DF2 made the structures and vibrations, from starts that learned potentials proposed, and r²SCAN+rVV10, optB88-vdW and RPBE are single points on those structures. optB88-vdW is close kin to rev-vdW-DF2, so their agreement shows little, and RPBE has no dispersion, so it binds large fragments too weakly. A star marks what is adsorbed. Each fragment is alone in its cell on a clean face, where a film that grows is crowded and rough. Energies are electronic, with no zero-point energy unless they say so. The slab is Nb27Si60, with its lowest 45 atoms held, in a cell of 1.53 nm² by 22.5 Å, with a dipole correction. Its k-mesh is 2×2 shifted for structures and 3×3 shifted for energies, which are extrapolated from a Gaussian smearing of 0.2 eV. Each energy had a search for lower electronic states. rev-vdW-DF2's also tested for a magnet, and the other methods have spin only where it found one. Wavenumbers are with the slab held still, so by the reduced mass the stretch of a bond to one of its atoms is too low, by up to about half where that atom is much the lighter. Reactants and products are each at their lowest found, and apart, from runs that aren't among those timed here. Atoms count as bonded within 1.22 times the sum of their covalent radii plus 0.1 Å, and hollows of different stacking aren't told apart.", "search": "The learned potential PET-MAD began 18 scans and 40 guesses with the bonds half made, and refined the lowest, which it also tried at 24 other places. Another learned potential climbed from 32 copies of the lowest tops. DFT tried 3 of the lowest paths, and a lower one may exist. Moves between sites and conformers are taken to be faster than the step. One calculator jumped between all these structures, which is the likely cause of any warning on its trajectory's energy.", "known_errors": ["Against 15 barriers of small molecules on Ru, Rh, Ir and NiAl, derived from measurements (three are those of functionals that match molecular beams, one of them RPBE), the mean absolute error was 0.41 eV (46% of the mean size) in rev-vdW-DF2, 0.50 (55%) in r²SCAN+rVV10, 0.35 (39%) in optB88-vdW and 0.16 (18%) in RPBE. On average rev-vdW-DF2 put the 7 from the gas 0.56 eV (77%) too low, the 5 splittings on the surface 0.29 eV (31%) too low and the 3 recombinations 0.28 eV (22%) too high. In rev-vdW-DF2, 29 differences between them of over 0.2 eV (0.87 on average) were 58% off, and 86% had the right sign. So rev-vdW-DF2 missed our pass mark (0.2 eV and 25%, with differences under 50% off and 85% right in sign). RPBE met it. Trends between faces are barely tested. No measured case had a halogen, a precursor or a large ligand, or was on Mo or a silicide.", "A random 162 steps were searched again on PET-MAD alone, about three times as hard and from another seed. In rev-vdW-DF2 its top was over 0.1 eV lower (about 14% of a typical barrier) in 24, and that much higher in 11. Only 10 of the lower ones were converged saddles that lead to the products, and those were at most 0.5 eV lower.", "As a test of the program alone, VASP made r²SCAN+rVV10 single points on the same structures for 1099 steps of smaller fragments without spin. Its barriers differed from our DFT code's by a mean 0.004 eV (0.6% of their mean size), and by at most 0.03."], "outcome": "The top is a saddle that was converged on DFT's forces, with a negative curvature along its mode. DFT relaxations from its two sides gave the structures before and after it. Those could stop at 0.05 eV/Å, so either may be a shelf and no true minimum.", "top_above_the_reactants_eV": {"rev-vdW-DF2": 1.38, "r²SCAN+rVV10": 1.46, "optB88-vdW": 1.27, "RPBE": 1.47, "range": "0.20 eV, 14% of their mean size (0.19 eV without RPBE)"}, "reaction_energy_eV": {"rev-vdW-DF2": -1.26, "r²SCAN+rVV10": -1.35, "optB88-vdW": -1.32, "RPBE": -1.09, "range": "0.26 eV, 21% of their mean size (0.09 eV without RPBE)", "signs": "agree"}, "rates": {"about": "By transition-state theory, at kT/h over the highest in free energy of the top and the two sides, with no tunnelling, diffusion or count of equivalent paths. Where two fragments meet, a constant is per site, and is to be multiplied by both coverages. The adsorbate's atoms vibrate harmonically on a rigid slab, with imaginary modes and those under 50 cm⁻¹ raised to that, which understates the entropy of what is loosely bound.", "°C": [200, 300, 400], "forward": {"rev-vdW-DF2_zero_point_change_to_the_top_eV": -0.14, "rev-vdW-DF2_prefactor_over_the_top_at_300_°C_per_s": "1.5e+13", "log10_rate_constant_per_s": {"rev-vdW-DF2": [-0.2, 2.3, 4.0], "r²SCAN+rVV10": [-1.0, 1.6, 3.4], "optB88-vdW": [1.1, 3.3, 4.8], "RPBE": [-1.1, 1.5, 3.3], "range": [2.2, 1.8, 1.5], "range_without_RPBE": [2.1, 1.7, 1.4]}}, "backward": {"rev-vdW-DF2_zero_point_change_to_the_top_eV": -0.05, "rev-vdW-DF2_prefactor_over_the_top_at_300_°C_per_s": "7.9e+13", "log10_rate_constant_per_s": {"rev-vdW-DF2": [-13.9, -8.9, -5.5], "r²SCAN+rVV10": [-15.6, -10.4, -6.7], "optB88-vdW": [-13.2, -8.4, -5.0], "RPBE": [-13.0, -8.2, -4.9], "range": [2.6, 2.2, 1.8], "range_without_RPBE": [2.4, 2.0, 1.7]}}}, "in_rev-vdW-DF2": {"apart": {"CH3O*": "O to 1 Nb and 1 Si", "CH3*": "C to 1 Nb and 1 Si; H to 1 Nb", "O*": "O to 2 Nb and 1 Si"}, "along_the_path": {"before": {"eV_against_the_top_on_the_structures_mesh": -1.11, "parting_C1–O5_Å": 1.47, "bonded": "O to 2 Nb and 1 Si"}, "top": {"eV_against_the_top_on_the_structures_mesh": 0.0, "parting_C1–O5_Å": 2.1, "bonded": "O to 2 Nb and 1 Si"}, "after": {"eV_against_the_top_on_the_structures_mesh": -2.7, "parting_C1–O5_Å": 2.82, "bonded": "C to 1 Si; O to 2 Nb and 1 Si"}}, "at_the_top": {"bonds_to_the_slab_Å": {"O5–Si(s)": [1.76], "O5–Nb(s)": [2.16, 2.24]}, "own_bonds_Å": {"C1–H2": 1.09, "C1–H3": 1.09, "C1–H4": 1.09}, "bader_charge_e": -1.17, "bader_charges_e": {"C1": -0.03, "H2": 0.05, "H3": 0.07, "H4": 0.06, "O5": -1.32}, "work_function_eV": {"clean": 4.98, "with_it": 4.72}, "d_band_centre_of_the_bonded_atoms_when_clean_eV": 0.6, "moment_of_the_cell_μB": 0.61, "largest_move_of_a_slab_atom_Å": 0.85, "wavenumbers_cm-1": "419i 75 105 137 212 304 495 580 656 952 1355 1369 3001 3163 3175", "structure_Å": "C1 0.00 0.00 2.02; H2 -1.06 0.11 2.26; H3 0.59 0.91 1.94; H4 0.50 -0.90 2.36; O5 0.27 -0.18 -0.05; Nb(s) -0.86 1.03 -1.57; Nb(s) 2.12 -0.12 -1.16; Si(s) -1.02 -1.38 -0.11"}}, "notes": ["The top's structure and vibrations were found without spin. Its single point has spin, which lowers it by 0.03 eV in rev-vdW-DF2."], "doubts": ["Some of these results are doubtful; see the notes after them."], "notes_on_the_results": {"doubts": ["O* moves an atom of the slab by 0.78 Å, so it doesn't simply lie on the face as that was cut.", "The top has a force of 0.37 eV/Å in the run that gave its energy.", "The top moves an atom of the slab by 0.85 Å, so it doesn't simply lie on the face as that was cut."]}, "run_times": ["a search for a fragment's poses with the learned potential PET-MAD (92 atoms): 170 s on 16 vCPUs (AMD EPYC).", "a search for a step's saddles with the learned potential PET-MAD (92 atoms): 1,083 s on 16 vCPUs (AMD EPYC).", "rev-vdW-DF2 search for a saddle and its ends in our DFT code, with the learned potential PET-MAD choosing the steps, 2 runs (92 atoms): 323 to 488 s each on 16 vCPUs (AMD EPYC).", "rev-vdW-DF2 relaxation of a slab in our DFT code (87 atoms): 33 s on 16 vCPUs (AMD EPYC).", "rev-vdW-DF2 single point on a slab in our DFT code, with a search for lower electronic states, 3 runs (87 to 92 atoms): 16 to 279 s each on 16 vCPUs (AMD EPYC).", "r²SCAN+rVV10 single point on a slab in our DFT code, with a search for lower electronic states, 2 runs (87 to 92 atoms): 126 to 185 s each on 16 vCPUs (AMD EPYC).", "optB88-vdW single point on a slab in our DFT code, with a search for lower electronic states, 2 runs (87 to 92 atoms): 36 to 149 s each on 16 vCPUs (AMD EPYC).", "RPBE single point on a slab in our DFT code, with a search for lower electronic states, 2 runs (87 to 92 atoms): 31 to 117 s each on 16 vCPUs (AMD EPYC).", "searches for saddles and their ends with a learned potential, and not DFT (92 atoms): 39 s on one shared H100.", "rev-vdW-DF2 force constants of an adsorbate by finite differences in our DFT code (92 atoms): 305 s on 16 vCPUs (AMD EPYC)."]}